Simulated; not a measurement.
{"material": "amorphous Si₈₂B₁₈ oxynitride with 31% N", "nominal_atomic_percent": {"B": 6.78, "N": 19.32, "O": 43.0, "Si": 30.9}, "how_its_cells_were_made": "The learned potential PET-MAD-S 1.6 cooled 6 melts of about 98 atoms (starting temperature 4200 to 4400 K) at 120 K/ps, with its pressure corrected to DFT's, to 45% of their starting temperature, and then to 300 K in a few ps. VASP, in r²SCAN+rVV10 without spin, then relaxed each glass's atoms and volume at 0 K. Springs kept the hot anions from pairing. So fast a quench leaves more disorder than a real glass has, and the composition may really crystallise or unmix.", "caution": "Some of these results are doubtful; see the notes after them.", "cell": "Number 4 of 6. One cell's values scatter about the glass's.", "atoms_in_the_cell": {"B": 7, "N": 19, "O": 42, "Si": 30}, "structure": {"method": "A learned potential's quench, last relaxed in r²SCAN+rVV10 by our DFT code.", "cubic_cell_side_angstrom": 10.848, "positions_angstrom": {"B": [[10.21, 8.15, 5.52], [2.03, 0.44, 5.31], [8.22, 7.26, 9.54], [3.03, 7.83, 6.11], [6.7, 6.84, 5.25], [1.06, 9.09, 6.94], [6.73, 0.59, 5.05]], "N": [[10.6, 8.34, 6.95], [9.95, 7.8, 2.25], [4.53, 8.34, 9.24], [2.7, 6.15, 9.15], [7.51, 1.69, 4.75], [1.24, 10.34, 6.3], [9.22, 6.32, 9.05], [3.12, 1.25, 5.7], [7.07, 7.35, 8.73], [1.14, 0.5, 4.19], [6.25, 7.89, 4.47], [2.27, 8.31, 7.48], [10.03, 9.3, 4.66], [5.78, 10.59, 5.12], [7.08, 5.98, 6.14], [8.74, 5.41, 0.85], [4.92, 2.11, 7.24], [2.68, 6.44, 6.04], [7.27, 6.9, 2.11]], "O": [[6.41, 4.19, 0.65], [9.78, 0.95, 5.88], [6.69, 10.16, 8.85], [0.39, 5.18, 10.47], [1.46, 7.28, 3.38], [1.16, 4.2, 4.96], [7.98, 9.41, 2.89], [7.52, 3.67, 2.87], [3.78, 10.36, 7.78], [1.91, 6.94, 0.8], [0.57, 7.64, 9.47], [8.45, 7.97, 10.71], [2.47, 9.92, 10.12], [3.49, 3.97, 6.07], [10.19, 10.78, 2.43], [7.59, 1.8, 9.23], [3.8, 4.52, 1.28], [5.22, 2.89, 4.42], [5.04, 6.14, 10.61], [5.03, 5.98, 7.94], [1.6, 0.73, 1.34], [9.61, 3.36, 4.73], [5.8, 8.64, 6.92], [6.78, 0.12, 0.44], [10.21, 6.92, 4.92], [6.03, 1.35, 2.54], [4.15, 0.22, 1.07], [0.32, 2.58, 2.77], [3.76, 8.65, 5.34], [0.56, 5.88, 7.59], [10.63, 5.18, 3.02], [5.14, 1.33, 9.76], [5.71, 5.21, 2.9], [4.42, 3.81, 9.67], [7.06, 4.46, 8.47], [3.91, 7.05, 2.4], [9.31, 3.65, 9.54], [5.63, 9.4, 2.28], [3.17, 4.98, 3.69], [8.55, 2.88, 7.07], [2.46, 9.24, 1.88], [2.87, 1.83, 8.6]], "Si": [[10.47, 7.08, 8.21], [6.57, 2.53, 3.53], [5.67, 0.05, 1.63], [8.7, 7.08, 1.23], [6.6, 0.65, 9.77], [9.61, 5.07, 10.26], [10.77, 10.71, 5.25], [2.44, 7.66, 2.13], [6.06, 8.71, 8.5], [4.35, 6.63, 9.27], [2.59, 4.94, 5.15], [3.2, 9.27, 8.8], [8.87, 2.27, 5.63], [9.58, 9.35, 2.98], [3.53, 1.01, 7.32], [1.38, 6.43, 10.25], [8.1, 3.2, 8.58], [4.3, 2.62, 5.71], [2.05, 6.49, 7.63], [6.67, 5.89, 7.75], [4.4, 2.44, 8.86], [7.13, 5.04, 1.91], [0.03, 3.8, 3.84], [6.73, 8.32, 2.87], [4.19, 5.45, 2.57], [2.68, 10.46, 0.84], [5.37, 9.03, 5.44], [10.76, 6.76, 3.37], [0.63, 0.97, 2.63], [4.94, 4.56, 0.13]]}}, "density": {"method": "The volume that VASP's r²SCAN+rVV10 gave after the learned potential's quench.", "known_error": "It was 4% from the measured density (root mean square) in 45 oxide glasses and dense films.", "g_per_cm3": 2.41}, "thermal_conductivity": {"method": "Calculated by the harmonic theory of Allen and Feldman, in r²SCAN+rVV10 without spin, by our plane-wave PAW DFT code. That relaxed the cell's atoms again at its volume, to 0.003 eV/Å, and found its force constants by perturbation theory, at 500 eV and Γ. They were interpolated to 4×4×4 wavevectors, with the long-ranged forces of the Born charges. A mode's diffusivity sums its couplings to the others by the heat flux, and we gave that sum's delta function a Gaussian's standard deviation of 1.7 meV, which is four spacings of the lower half of the modes. The modes have Bose–Einstein statistics, and the structure is frozen at every temperature. Anharmonicity, the long free paths of sound waves, any electrons' heat and a film's interfaces are left out.", "known_error": "It usually reads low, and it failed its check on films. For about 55 bulk oxide glasses at room temperature, it gave a median 0.8 of the measured value, and 0.65 to 1.1 for eight in ten. About a quarter of those were measured as diffusivities, which we multiplied by our own heat capacities. For 19 oxide and nitride films the median was 0.8 too, but that range was 0.5 to 1.6, and it predicted the changes between one laboratory's films no better than assuming none. In–Zn and In–Ga–Zn oxides read 0.45 to 0.75, and no oxide of Hf or Zr could be checked. Other temperatures are nearly unchecked, and the cold values can be much lower still, as Si₃N₄'s was at 100 K.", "at_300_k_w_per_m_k": 0.993, "along_x_y_and_z_at_300_k_w_per_m_k": [0.912, 1.06, 1.0], "by_temperature_w_per_m_k": {"100 K": 0.442, "150 K": 0.649, "200 K": 0.798, "250 K": 0.909, "300 K": 0.993, "400 K": 1.11, "500 K": 1.18, "600 K": 1.23}}, "dielectric_response": {"method": "Perturbation theory in r²SCAN+rVV10 by our DFT code, on a shifted 2×2×2 mesh, with the ions' part from the harmonic modes at Γ. One soft mode can dominate that part in a cell.", "known_error": "These weren't themselves checked against measurements. In 356 oxide cells both constants were a median 2% above those of a method in VASP, whose static constant erred by about 25% against measured oxides. That one was 1.6 to 1.8 times too high for five of nine films with much La or Zr, and only 0.4 to 0.6 of the four highest measured constants, those of Nb₂O₅, SrTa₂O₆, LaLuO₃ and a bismuth borate.", "electronic_dielectric_constant": 2.63, "static_dielectric_constant": 4.82, "mean_born_charges_e": {"B": 1.81, "N": -1.98, "O": -1.73, "Si": 3.25}}, "notes_on_the_results": {"caution": ["In this cell, as last relaxed in r²SCAN+rVV10 by our DFT code, boron has only two neighbours within 2 Å at 2 of 7 sites. The learned potential's fast quench often leaves such atoms, which a real glass needn't have. In r²SCAN+rVV10, cells with them typically have a harmonic mode at 1,800 to 2,100 cm⁻¹, which cells without them lack."]}, "run_times": ["r²SCAN+rVV10 relaxation, perturbation theory with a field and Allen–Feldman sums in our DFT code (98 atoms): 359 s on 16 vCPUs (AMD EPYC)."]}